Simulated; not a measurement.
{"material": "amorphous SiO₂/largely crystalline HfO₂ with an oxide layer of 50% Pb and 50% Sr", "family": "dipole layers between amorphous silica and largely crystalline hafnia", "design": {"dopant": "Sr", "codopant": "Pb", "share": 50}, "added_cations_1e14_per_cm2": {"Pb": 3.63, "Sr": 3.63}, "method": "Learned potentials made this structure. NEP89 quenched the two films, and PET-MAD relaxed them, and then, with every mass set to 25 u, melted the middle of the stack at 5000 K, held it at 3200 K for 4.5 ps, cooled it to 1400 K in 9 ps and then to 100 K, and relaxed it. r²SCAN at 500 eV (PAW, Γ point, dipole correction) then relaxed it for up to 12 steps, towards 0.12 eV/Å. Atoms tagged 0 stayed where the potentials put them, and those tagged 2 moved as one body. The undoped stacks' and crystalline oxides' values were calculated beforehand in the DFT code, with the same PAW files. A threshold shift is the vacuum step of a blank, which is the same stack with a layer of HfO₂, less this stack's.", "check_against_measurements": "This method missed its check: for six elements, differences between mean shifts were 0.32 V off, where 0.25 was allowed and predicting no change gives 0.44. That supports a large change's direction, and not its size. The other quantities are unchecked. No measured shift was compared for Pb. Measured with Sr alone, in other stacks: the most negative of five caps of unknown dose (Kirsch et al., Applied Physics Letters, 2008), whose shifts were 0.25 to 0.6 V in size (Sivasubramani et al., VLSI Symposium 2007).", "limits": "There is no silicon channel, gate metal or fixed charge, and the layer was put at the interface by hand. The potentials have no explicit long-range electrostatics. PET-MAD's energies favour large dipoles more than r²SCAN's do, so it probably exaggerates differences between layers. The slab's free faces can set its gap. The melt's height is fixed by an assumed volume for each oxide, which the added thickness mostly repeats.", "note": "This is one small glass. Its step scatters from glass to glass by 0.6 to 1.2 V, depending on the layer, so only the mean of many is a prediction. A state's shares are as the DFT code divides it among the atoms, and another division would give other shares.", "zero_of_the_shifts": "The blank only adds HfO₂ to HfO₂, which should shift nothing, yet its vacuum step lies 0.26 ± 0.05 V from that of the stack with no layer, for an unknown cause. So the zero of these shifts is unsure by about that much, and those from the blank were mostly more negative than the measured ones.", "threshold_shift_of_all_cells_V": {"mean": -1.064, "standard_error": 0.081, "cells": 126, "mean_from_the_stack_with_no_layer": -0.791}, "r2SCAN": {"vacuum_step_hafnia_less_silica_eV": -0.881, "slab_gap_eV": 3.758, "highest_filled_state_shares": {"O": 0.8, "Si": 0.03, "Hf": 0.01, "Pb": 0.17, "Sr": 0.01}, "lowest_empty_state_shares": {"O": 0.42, "Si": 0.0, "Hf": 0.19, "Pb": 0.38, "Sr": 0.01}, "threshold_shift_V": -1.118, "largest_force_left_eV_per_angstrom": 0.078, "dopants": {"Pb": {"effective_coordination_number": 3.34, "oxygen_bond_angstrom": 2.367, "share_of_its_oxygens_on_Si": 0.58, "share_of_its_oxygens_on_Hf": 0.42}, "Sr": {"effective_coordination_number": 5.31, "oxygen_bond_angstrom": 2.531, "share_of_its_oxygens_on_Si": 0.47, "share_of_its_oxygens_on_Hf": 0.68}}, "Si_O_Si_bridges": 41, "oxygens_on_one_Si": 14, "O_O_bonds": 0}, "HSE06_on_that_structure": {"vacuum_step_hafnia_less_silica_eV": -0.991, "slab_gap_eV": 4.542}, "structure_from_the_learned_potentials": {"cell_angstrom": [10.5, 10.5, 29.0], "elements": "O O O O Si O O Si O O O Si O O Si O O Si O O O O O O O O O O Si O Si O Si O O Si O Si O O O O Si O Si O O Si O O Si Si Si O O Si O O O O O Si Si O Si Si O Si Si Si O O O O O O O O O O O Hf Hf O Hf Hf O O O O O O O O O O O O O Hf O Hf O Hf O O O Hf O O O O Hf O O O O O Hf O Hf O Hf Hf Hf Hf Hf Hf Hf Hf O O O Hf Hf O O Hf O O O Hf O Hf Pb Sr O O Sr O Sr O Pb O Pb O Pb Sr O O", "tags": "1011110101001111001100110100100110001000100101010101011100000001010010011121111122212121112221212222221212111222111122121121111121221222222211121111111111111111", "positions_angstrom": [[0.935, 1.817, 9.833], [8.316, 8.392, 5.304], [5.778, 4.51, 11.576], [2.527, 9.337, 13.849], [9.974, 2.364, 10.396], [8.857, 3.45, 16.031], [6.318, 6.711, 5.126], [3.763, 1.876, 11.556], [1.421, 1.264, 5.38], [6.46, 0.282, 10.264], [6.534, 1.057, 5.804], [5.37, 5.598, 5.817], [4.264, 9.382, 10.03], [4.226, 5.259, 9.603], [9.36, 9.971, 13.362], [10.006, 3.018, 11.853], [9.181, 1.003, 5.446], [1.27, 0.757, 8.676], [8.177, 10.183, 12.252], [0.692, 2.799, 16.811], [0.269, 9.429, 5.58], [5.67, 9.144, 5.612], [9.206, 8.418, 13.919], [3.05, 7.457, 8.898], [2.613, 5.385, 7.42], [10.129, 5.16, 17.706], [7.86, 4.992, 7.982], [8.038, 2.604, 7.162], [4.185, 4.828, 11.23], [3.978, 0.631, 5.58], [2.709, 4.539, 6.036], [9.262, 5.911, 10.147], [2.746, 8.77, 9.812], [3.137, 3.019, 6.334], [5.168, 0.045, 7.878], [8.206, 8.943, 8.205], [1.574, 9.747, 9.258], [0.126, 0.5, 5.963], [1.202, 4.577, 5.444], [2.591, 0.856, 7.75], [3.288, 3.445, 11.434], [9.595, 8.329, 7.626], [6.825, 8.054, 5.887], [6.776, 7.792, 12.861], [2.78, 1.459, 6.249], [4.198, 1.481, 10.011], [8.992, 4.563, 5.642], [7.977, 7.283, 13.784], [10.44, 6.802, 5.652], [4.966, 1.757, 12.606], [10.389, 5.257, 6.125], [1.891, 9.905, 12.478], [3.793, 6.082, 8.261], [8.998, 1.067, 10.252], [9.407, 3.44, 9.356], [7.977, 10.416, 10.67], [3.939, 5.173, 5.149], [8.042, 10.459, 7.639], [7.034, 8.044, 7.516], [0.086, 0.824, 7.575], [4.993, 6.322, 7.218], [9.786, 8.22, 6.01], [7.77, 4.099, 6.632], [8.24, 9.015, 9.821], [9.235, 4.966, 8.851], [5.041, 0.212, 9.485], [6.305, 4.276, 5.974], [5.329, 0.082, 6.255], [10.297, 4.118, 16.41], [7.97, 1.132, 6.527], [10.423, 5.112, 7.759], [2.283, 8.667, 11.402], [7.599, 7.02, 15.364], [6.611, 0.151, 19.094], [5.725, 7.026, 23.82], [2.035, 6.561, 19.587], [4.406, 3.534, 20.243], [7.718, 10.052, 16.754], [4.776, 8.866, 17.694], [6.574, 1.869, 16.042], [8.487, 1.775, 22.058], [1.767, 8.772, 23.446], [4.354, 0.023, 22.347], [4.556, 1.548, 17.864], [9.601, 3.525, 22.347], [5.449, 8.836, 19.646], [5.765, 5.27, 21.864], [9.254, 1.218, 18.061], [6.516, 3.114, 18.624], [4.93, 5.442, 17.811], [8.166, 7.021, 23.873], [2.915, 0.022, 23.871], [3.238, 5.273, 22.059], [1.675, 1.16, 19.116], [0.474, 7.025, 23.818], [9.837, 3.598, 20.195], [5.725, 3.522, 23.822], [0.517, 8.771, 21.861], [2.915, 3.522, 23.874], [1.766, 5.272, 23.446], [8.166, 0.022, 23.871], [7.019, 8.772, 23.448], [3.643, 5.962, 12.218], [1.767, 1.77, 23.447], [3.53, 3.382, 16.378], [0.515, 5.273, 21.86], [9.649, 0.002, 20.251], [5.493, 1.801, 19.716], [4.581, 7.062, 20.192], [3.238, 1.774, 22.058], [8.489, 8.772, 22.057], [8.486, 5.274, 22.056], [5.456, 3.405, 16.93], [2.04, 7.533, 16.21], [0.417, 5.011, 15.214], [2.589, 0.795, 11.994], [8.166, 3.524, 23.874], [5.765, 1.764, 21.864], [3.166, 9.051, 15.775], [0.515, 1.764, 21.862], [2.428, 1.984, 17.412], [4.453, 7.247, 15.11], [7.018, 1.771, 23.449], [8.557, 9.68, 18.65], [5.818, 6.541, 16.21], [3.639, 5.284, 19.438], [10.427, 1.751, 19.646], [0.483, 5.3, 19.581], [4.352, 3.524, 22.351], [5.769, 0.049, 16.849], [2.915, 7.022, 23.872], [5.766, 8.77, 21.864], [4.369, 10.486, 20.259], [9.604, 0.024, 22.345], [7.018, 5.272, 23.449], [3.238, 8.773, 22.057], [0.475, 3.524, 23.816], [4.353, 7.024, 22.348], [5.725, 0.024, 23.82], [0.474, 0.023, 23.818], [2.086, 4.074, 18.952], [8.588, 1.479, 16.19], [8.493, 5.957, 12.963], [9.603, 7.023, 22.345], [10.481, 5.148, 12.233], [10.202, 7.313, 16.225], [10.119, 8.77, 18.054], [9.242, 0.551, 14.544], [4.508, 8.205, 12.778], [2.426, 0.206, 16.572], [1.504, 8.985, 19.569], [5.855, 4.748, 15.444], [6.574, 3.111, 13.144], [9.61, 6.701, 20.205], [7.575, 5.792, 19.738], [4.989, 9.909, 15.23], [7.112, 6.426, 10.919], [2.798, 5.382, 15.0], [0.291, 10.076, 12.591], [7.266, 8.089, 19.12]]}, "structure_after_r2SCAN": {"cell_angstrom": [10.5, 10.5, 29.0], "elements": "O O O O Si O O Si O O O Si O O Si O O Si O O O O O O O O O O Si O Si O Si O O Si O Si O O O O Si O Si O O Si O O Si Si Si O O Si O O O O O Si Si O Si Si O Si Si Si O O O O O O O O O O O Hf Hf O Hf Hf O O O O O O O O O O O O O Hf O Hf O Hf O O O Hf O O O O Hf O O O O O Hf O Hf O Hf Hf Hf Hf Hf Hf Hf Hf O O O Hf Hf O O Hf O O O Hf O Hf Pb Sr O O Sr O Sr O Pb O Pb O Pb Sr O O", "tags": "1011110101001111001100110100100110001000100101010101011100000001010010011121111122212121112221212222221212111222111122121121111121221222222211121111111111111111", "positions_angstrom": [[0.922, 1.797, 9.84], [8.316, 8.392, 5.304], [5.727, 4.437, 11.476], [2.325, 9.093, 13.706], [9.954, 2.323, 10.403], [8.782, 3.187, 15.503], [6.318, 6.711, 5.126], [3.725, 1.819, 11.576], [1.421, 1.264, 5.38], [6.432, 0.301, 10.248], [6.534, 1.057, 5.804], [5.37, 5.598, 5.817], [4.262, 9.367, 9.979], [4.181, 5.214, 9.569], [9.389, 9.746, 13.138], [9.971, 2.902, 11.886], [9.181, 1.003, 5.446], [1.27, 0.757, 8.676], [8.108, 10.136, 12.208], [0.613, 2.436, 16.247], [0.269, 9.429, 5.58], [5.67, 9.144, 5.612], [9.195, 8.177, 13.612], [3.071, 7.464, 8.814], [2.613, 5.385, 7.42], [10.101, 4.811, 17.164], [7.86, 4.992, 7.982], [8.038, 2.604, 7.162], [4.137, 4.746, 11.18], [3.978, 0.631, 5.58], [2.709, 4.539, 6.036], [9.198, 5.968, 10.083], [2.751, 8.754, 9.728], [3.137, 3.019, 6.334], [5.168, 0.045, 7.878], [8.206, 8.943, 8.205], [1.57, 9.736, 9.215], [0.126, 0.5, 5.963], [1.202, 4.577, 5.444], [2.591, 0.856, 7.75], [3.211, 3.382, 11.422], [9.595, 8.329, 7.626], [6.825, 8.054, 5.887], [6.779, 7.652, 12.548], [2.78, 1.459, 6.249], [4.159, 1.461, 10.016], [8.992, 4.563, 5.642], [7.912, 7.089, 13.52], [10.44, 6.802, 5.652], [4.916, 1.779, 12.63], [10.389, 5.257, 6.125], [1.836, 9.758, 12.333], [3.793, 6.082, 8.261], [8.963, 1.047, 10.202], [9.423, 3.458, 9.4], [7.941, 10.405, 10.633], [3.939, 5.173, 5.149], [8.042, 10.459, 7.639], [7.034, 8.044, 7.516], [0.086, 0.824, 7.575], [4.993, 6.322, 7.218], [9.786, 8.22, 6.01], [7.77, 4.099, 6.632], [8.204, 9.0, 9.81], [9.235, 4.966, 8.851], [5.02, 0.218, 9.476], [6.305, 4.276, 5.974], [5.329, 0.082, 6.255], [10.253, 3.783, 15.866], [7.97, 1.132, 6.527], [10.423, 5.112, 7.759], [2.3, 8.547, 11.279], [7.491, 6.879, 15.092], [6.537, -0.23, 18.571], [5.651, 6.626, 23.289], [1.947, 6.17, 19.158], [4.314, 3.129, 19.719], [7.644, 9.768, 16.232], [4.78, 8.436, 17.148], [6.514, 1.582, 15.551], [8.414, 1.375, 21.527], [1.694, 8.372, 22.915], [4.28, -0.377, 21.816], [4.497, 1.237, 17.372], [9.527, 3.125, 21.816], [5.406, 8.451, 19.137], [5.692, 4.869, 21.333], [9.154, 0.89, 17.624], [6.494, 2.746, 18.152], [4.853, 5.08, 17.392], [8.093, 6.621, 23.341], [2.841, -0.378, 23.34], [3.164, 4.873, 21.528], [1.597, 0.886, 18.673], [0.4, 6.624, 23.287], [9.754, 3.228, 19.672], [5.651, 3.122, 23.291], [0.443, 8.371, 21.33], [2.841, 3.122, 23.343], [1.693, 4.872, 22.915], [8.092, -0.378, 23.339], [6.946, 8.371, 22.916], [3.589, 5.883, 12.149], [1.694, 1.37, 22.915], [3.487, 3.049, 15.884], [0.442, 4.873, 21.329], [9.567, -0.414, 19.733], [5.431, 1.427, 19.201], [4.51, 6.696, 19.664], [3.164, 1.374, 21.527], [8.416, 8.372, 21.526], [8.413, 4.874, 21.525], [5.396, 3.114, 16.464], [2.018, 7.147, 15.99], [0.392, 4.685, 14.677], [2.588, 0.665, 11.973], [8.092, 3.124, 23.343], [5.692, 1.364, 21.333], [3.108, 8.675, 15.542], [0.441, 1.364, 21.331], [2.353, 1.701, 16.97], [4.398, 6.962, 14.77], [6.944, 1.371, 22.917], [8.477, 9.318, 18.111], [5.734, 6.332, 15.923], [3.548, 4.909, 18.983], [10.338, 1.366, 19.196], [0.404, 4.918, 19.058], [4.278, 3.124, 21.819], [5.712, -0.229, 16.324], [2.841, 6.622, 23.341], [5.692, 8.37, 21.333], [4.296, 10.084, 19.719], [9.53, -0.377, 21.814], [6.944, 4.872, 22.917], [3.164, 8.372, 21.526], [0.401, 3.124, 23.285], [4.279, 6.624, 21.816], [5.651, -0.376, 23.289], [0.4, -0.377, 23.287], [2.027, 3.7, 18.38], [8.541, 1.222, 15.789], [8.403, 5.705, 12.829], [9.53, 6.623, 21.814], [10.464, 5.034, 12.209], [10.197, 6.968, 15.76], [10.056, 8.449, 17.525], [9.482, 0.257, 14.365], [4.521, 8.198, 12.616], [2.386, -0.177, 16.344], [1.449, 8.616, 19.021], [5.853, 4.521, 15.062], [6.684, 3.08, 13.009], [9.522, 6.298, 19.66], [7.498, 5.345, 19.206], [4.869, 9.61, 14.754], [6.996, 6.316, 10.648], [2.84, 5.057, 14.521], [0.23, 9.884, 12.235], [7.194, 7.69, 18.527]]}, "run_times": ["melt and quench of 2 cells with the learned potential PET-MAD, 64 runs (160 atoms): 3,573 to 6,079 s each on 4 vCPUs (AMD EPYC, Intel Xeon).", "r²SCAN relaxation, 128 runs (160 atoms): 104 to 586 s each on 16 vCPUs (AMD EPYC, Intel Xeon).", "HSE06 single point, 4 runs (160 atoms): 405 to 635 s each on 16 vCPUs (AMD EPYC)."]}